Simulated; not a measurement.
{"material": "amorphous Ge₅₀Te₃₉Se₁₁", "family": "selector and phase-change alloys", "design": {"base": "Ge", "second": "Se", "second_percent": 11, "third": "Te", "third_percent": 39, "fourth": null, "fourth_percent": 0}, "nominal_atomic_percent": {"Ge": 50.0, "Se": 11.0, "Te": 39.0}, "method": "One cell of this glass, which learned potentials quenched from the melt and DFT then relaxed. One cell's values scatter about the glass's. The melts were cooled under a load, which was chosen to bring six trial glasses near their measured densities. So fast a quench leaves more disorder than a real glass has, and the composition may really crystallise or unmix. VASP then calculated the cells in r²SCAN+rVV10 at one k-point, without spin. A cell counts as relaxed if no force is over 0.15 eV/Å. A learned potential proposes how the ions follow a strain or a field, and directions in which it slides are pinned. That can leave one cell's modulus a fifth too high. The moduli are Voigt's averages, an upper bound. Neighbours are counted within 0.4 Å of the sum of their covalent radii but not across four-membered rings, and their means are over the atoms. The mean bond length averages each kind of bond's median. The formation energy is from the elements' crystals and molecules, whose runs had their own cutoff and k-meshes, with no correction. The electrons' responses are plain r²SCAN's. The spectrum is of independent electrons on a finer mesh, with the empty bands raised by HSE06's shift. Tauc's line is fitted where α is 100,000 to 400,000 per cm. The index is at 1550 nm, from that spectrum alone. The index leaves out the defects' absorption, below the Tauc gap or under 0.25 eV in r²SCAN. A nearly gapless cell's index can be a fifth from the others'.", "check_against_measurements": {"summary": "Against measurements on chalcogenide films and glasses, this method's mean error, and its root-mean-square error in a change, were: density 3% low and 4% (32 cases, and 1 with no value); Young's modulus 14% low and 20% (32 cases); index 7% high and 11% (18 cases); dielectric constant κ 4% high and 24% (8 cases, and 2 with no value); Tauc gap 22% low and 29% (27 cases). Over amorphous materials of all sorts, they were 1% high and 2% for 50 bond lengths, and 1% high and 13% for 53 coordination numbers. Between like materials the Tauc gap did no better than predicting no change. There were too few cases to judge dielectric constant κ. No formation energy or thermal conductivity was compared.", "properties": {"density": {"bar": "met", "least_change_taken_as_resolved": "10%"}, "Young's modulus": {"bar": "missed, with an error in a change of 20%, against a bar of 13% and 44% for predicting no change", "least_change_taken_as_resolved": "22%"}, "refractive index": {"bar": "missed, with an error in a change of 11%, against a bar of 3.5% and 22% for predicting no change", "least_change_taken_as_resolved": "13%"}, "mean bond length": {"bar": "missed, with an error in a change of 2.7% among films, against a bar of 2% and 22% for predicting no change", "least_change_taken_as_resolved": "4%"}, "mean coordination number": {"bar": "missed, with an error in a change of 13% (15% among films), against a bar of 10% and 69% for predicting no change", "least_change_taken_as_resolved": "17%"}}, "failed": {"Tauc gap, between like materials": "an error in a change of 29%, against a bar of 9% and 24% for predicting no change"}}, "atoms_in_the_cell": {"Ge": 50, "Se": 11, "Te": 39}, "density_g_per_cm3": 5.355, "youngs_modulus_gpa": 31.509, "mean_coordination": 3.04, "mean_bond_length_angstrom": 2.648, "formation_energy_ev_per_atom": 0.017, "static_dielectric_constant": 29.135, "refractive_index": 4.702, "tauc_gap_ev": 0.381, "bulk_modulus_gpa": 23.713, "shear_modulus_gpa": 12.322, "electronic_dielectric_constant": 17.761, "hse06_gap_between_levels_at_gamma_ev": 0.734, "failures": [], "structure_from_the_learned_potential": {"cubic_cell_side_angstrom": 14.333, "positions_angstrom": {"Ge": [[5.766, 12.475, 4.841], [11.781, 11.123, 0.024], [13.167, 1.841, 9.257], [8.499, 3.121, 5.585], [7.332, 8.916, 6.506], [2.418, 6.803, 1.526], [3.645, 13.232, 2.264], [3.792, 5.612, 9.042], [0.015, 4.917, 14.127], [7.364, 2.833, 13.518], [0.196, 11.876, 13.525], [11.596, 11.218, 10.513], [13.961, 13.084, 3.486], [5.237, 4.659, 1.685], [11.707, 2.671, 12.356], [4.087, 13.475, 11.073], [12.517, 3.437, 5.318], [6.345, 7.988, 10.02], [0.399, 8.372, 9.772], [6.123, 2.561, 4.348], [13.271, 8.036, 2.19], [7.427, 1.054, 11.067], [6.394, 6.629, 0.864], [13.51, 7.672, 6.289], [11.031, 5.173, 3.868], [9.563, 10.039, 9.611], [9.375, 2.442, 7.888], [1.438, 6.776, 5.794], [13.004, 12.331, 8.511], [9.789, 4.642, 1.085], [7.636, 9.908, 13.655], [6.009, 7.28, 4.91], [2.556, 7.95, 3.799], [8.259, 13.455, 1.18], [5.545, 8.513, 13.913], [2.337, 3.578, 8.565], [3.618, 1.882, 13.273], [11.473, 5.025, 11.404], [5.875, 13.838, 7.06], [2.046, 1.003, 5.089], [1.303, 1.578, 12.326], [9.168, 10.298, 2.688], [7.448, 13.857, 8.957], [7.597, 11.527, 9.676], [14.01, 10.021, 6.062], [0.71, 3.026, 10.344], [2.952, 1.479, 7.385], [4.511, 8.002, 11.702], [9.856, 13.668, 4.916], [1.976, 10.007, 13.513]], "Se": [[11.827, 0.767, 10.885], [12.779, 7.379, 8.467], [13.918, 0.229, 7.723], [2.969, 9.775, 11.289], [3.522, 5.856, 11.406], [6.897, 2.97, 1.667], [8.462, 3.027, 10.013], [0.929, 7.91, 14.152], [4.452, 9.167, 4.558], [9.355, 5.353, 5.634], [7.138, 11.247, 1.57]], "Te": [[4.688, 1.875, 10.829], [11.926, 11.535, 6.202], [10.486, 12.526, 12.5], [11.804, 5.882, 14.0], [8.612, 8.294, 11.338], [4.777, 14.093, 14.175], [7.389, 0.021, 3.767], [13.724, 2.148, 14.083], [3.544, 13.332, 8.252], [4.349, 5.036, 4.067], [11.628, 7.778, 4.452], [11.721, 3.685, 8.007], [3.232, 4.213, 0.098], [0.209, 5.655, 2.673], [13.033, 9.474, 11.757], [1.262, 13.437, 11.4], [3.944, 10.054, 0.907], [0.882, 10.746, 8.318], [1.121, 4.226, 6.304], [2.785, 7.728, 7.838], [5.481, 2.173, 7.016], [0.632, 9.891, 3.519], [9.799, 14.169, 7.814], [1.147, 13.54, 1.222], [6.367, 5.847, 8.566], [8.08, 11.219, 5.428], [10.437, 1.992, 4.186], [1.826, 12.773, 5.085], [14.18, 5.314, 11.192], [3.644, 1.509, 3.119], [9.928, 2.098, 14.259], [10.008, 9.042, 0.207], [5.755, 10.063, 8.451], [10.75, 12.727, 2.143], [7.823, 7.472, 2.858], [8.006, 5.564, 13.426], [14.075, 1.588, 3.928], [6.614, 11.787, 12.074], [9.564, 8.257, 7.712]]}}, "structure_relaxed_by_dft": {"cubic_cell_side_angstrom": 14.323, "positions_angstrom": {"Ge": [[5.886, 12.315, 4.881], [12.468, 10.611, 14.138], [13.158, 1.858, 9.325], [8.29, 3.696, 5.645], [7.501, 9.03, 6.526], [2.122, 6.733, 1.487], [3.678, 13.094, 2.166], [3.684, 5.699, 8.956], [14.171, 4.755, 14.14], [6.946, 2.776, 13.498], [0.461, 11.809, 13.557], [11.498, 11.417, 10.822], [14.007, 12.055, 3.222], [5.225, 4.826, 1.777], [11.561, 2.647, 12.269], [4.001, 13.178, 11.073], [12.554, 3.501, 5.054], [6.474, 7.957, 10.042], [0.526, 8.099, 9.607], [5.587, 2.269, 4.223], [13.215, 8.183, 1.921], [7.324, 1.109, 10.916], [6.587, 6.665, 0.937], [13.688, 8.202, 6.018], [10.385, 6.101, 3.597], [9.667, 10.151, 9.651], [9.356, 2.694, 7.791], [1.354, 6.749, 5.664], [12.797, 12.341, 8.748], [9.634, 4.491, 0.934], [7.722, 9.926, 13.581], [6.332, 7.038, 5.198], [2.95, 7.369, 3.828], [8.108, 13.541, 1.195], [5.687, 8.518, 13.948], [2.439, 3.456, 8.58], [4.027, 1.998, 13.291], [11.349, 5.013, 11.339], [5.785, 13.685, 7.053], [1.536, 0.768, 5.266], [1.424, 1.663, 12.51], [9.412, 10.535, 2.648], [7.454, 13.923, 8.842], [7.711, 11.603, 9.648], [0.006, 10.629, 6.376], [0.76, 2.982, 10.424], [2.623, 1.053, 7.642], [4.677, 7.911, 11.758], [10.049, 14.196, 4.632], [2.163, 9.919, 13.54]], "Se": [[11.666, 0.755, 10.804], [12.932, 7.486, 8.13], [14.032, 0.057, 8.053], [3.263, 9.808, 11.378], [3.479, 5.903, 11.354], [6.699, 2.955, 1.661], [8.482, 3.079, 10.009], [0.997, 7.81, 13.859], [4.688, 8.84, 4.524], [9.679, 5.738, 5.907], [7.207, 11.252, 1.606]], "Te": [[4.516, 1.584, 10.639], [11.902, 11.576, 6.359], [11.084, 12.696, 13.141], [11.658, 5.821, 13.946], [8.744, 8.349, 11.358], [4.815, 13.895, 14.158], [7.31, 0.035, 3.802], [13.533, 2.048, 14.066], [3.572, 12.799, 8.238], [4.198, 4.918, 4.15], [11.694, 8.539, 4.271], [11.866, 3.669, 7.857], [3.176, 4.619, 0.202], [14.276, 5.705, 2.68], [12.826, 9.381, 11.73], [1.22, 13.487, 11.496], [3.982, 9.797, 1.079], [0.694, 10.817, 8.903], [1.209, 4.18, 6.284], [2.645, 7.871, 7.74], [5.129, 1.943, 6.922], [0.933, 9.63, 2.94], [9.716, 0.096, 7.591], [1.084, 13.411, 1.275], [6.265, 5.887, 8.483], [8.291, 11.363, 5.626], [10.137, 2.54, 3.942], [1.725, 12.338, 5.069], [14.076, 5.267, 11.19], [3.186, 1.341, 3.179], [9.675, 2.01, 14.032], [10.033, 9.12, 0.276], [5.871, 10.017, 8.489], [10.757, 12.954, 2.031], [8.023, 7.576, 2.967], [7.819, 5.438, 13.282], [13.407, 1.058, 4.298], [7.159, 12.062, 12.147], [9.721, 8.346, 7.764]]}}, "run_times": ["melt and quench on a learned NEP in LAMMPS, and an anneal on PET-MAD-S 1.6, 6 runs (100 atoms): 1,053 to 1,676 s each on 4 vCPUs (AMD EPYC).", "r²SCAN+rVV10 relaxation in VASP, 6 runs (100 atoms): 690 to 1,292 s each on 16 vCPUs (AMD EPYC, Intel Xeon).", "r²SCAN response to a field in VASP, 2 runs (100 atoms): 3,138 to 3,631 s each on 16 vCPUs (AMD EPYC).", "r²SCAN+rVV10 force constants in VASP, 2 runs (100 atoms): 710 to 939 s each on 16 vCPUs (AMD EPYC, Intel Xeon).", "r²SCAN+rVV10 elastic constants in VASP, 6 runs (100 atoms): 704 to 1,233 s each on 16 vCPUs (AMD EPYC).", "HSE06 levels in VASP, 4 runs (100 atoms): 142 to 387 s each on 16 vCPUs (AMD EPYC).", "r²SCAN optical spectrum in VASP, 4 runs (100 atoms): 293 to 821 s each on 16 vCPUs (AMD EPYC).", "r²SCAN response to a field in VASP, with no result, 2 runs: 50 to 97 s each on 16 vCPUs (AMD EPYC, Intel Xeon)."]}